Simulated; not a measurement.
{"formula": "BaSr3Mg2", "space_group": "P4/mmm", "property": "Bader charges", "method": {"name": "r²SCAN, with Bader's analysis of the density", "program": "our DFT code", "known_error": "In our tests on over 100 crystals, our DFT code's and VASP's mean charges of an element differed by 0.01 e in the median, and by about 0.3 e at most, in perchlorates, where our DFT code's match a calculation with all the electrons."}, "notes": ["Sites are numbered by element in the order of the structure's list, and are given only where an element's atoms differ by 0.05 e or more.", "A Bader charge is not an oxidation state: in a salt it's usually smaller, and in an alloy it also counts how the atoms share the space.", "Our own script averages the atoms' charges, and gives any maximum of the density on a bond between two like atoms of a non-metal or metalloid to those atoms.", "Electrons between the atoms, as in an electride, count as an atom's unless the density has a maximum there."], "structure": {"cell": {"a": 4.233, "c": 15.081}, "sites": [["Ba", "1a", 0, 0, 0], ["Sr", "1d", 0.5, 0.5, 0.5], ["Sr", "2h", 0.5, 0.5, 0.2252], ["Mg", "2g", 0, 0, 0.3622]], "relaxed_in": "r²SCAN", "starting_structure": "a calculated one from the Alexandria database"}, "values": {"mean_charges_e": {"Ba": 0.31, "Sr": 0.84, "Mg": -1.41}, "charges_of_unlike_sites_e": {"Sr1": 1.14, "Sr2": 0.69}, "mean_basin_volumes_Å3": {"Ba": 55.8, "Sr": 34.8, "Mg": 55.1}}, "ground_state": {"method": "r²SCAN", "program": "our DFT code", "energy_above_hull_meV_per_atom": 43, "magnetic_order": "none"}, "notes_on_the_results": {"notes": ["The remaining notes are on the crystal's structure and ground state.", "Another structure of this formula, one from OQMD in space group P4mm, lies 12 meV per atom below the crystal."]}, "run_times": {"this_property": ["Our DFT code, r²SCAN single point with Bader charges (6 atoms, 324 k-points): 19 s on 4 vCPUs (Intel Xeon)."]}}